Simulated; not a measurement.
{"formula": "Sc3MgGa12", "space_group": "P4/mmm", "property": "orbital make-up of the electronic states", "method": {"name": "r²SCAN, with Löwdin's projections of the states", "program": "our DFT code", "known_error": "In our tests on 61 crystals, our DFT code and VASP agreed within 0.05 eV on a centre and 1 point on a share nine times in ten, but another choice of orbitals often changes a share by 10 to 60% of itself, and typically moves a centre by 0.1 eV, or by 0.3 for an early metal's d and 0.7 for a metal's p."}, "notes": ["Our DFT code projects the states on free atoms' orbitals, made orthogonal by Löwdin's method, and our own script averages over energy, so counts and shares are approximate.", "A shell's centre is the mean energy of the middle 80% of its filled states, over all its element's atoms, and its marks are the means around their 10% and 90% points. Its count includes its share of the bonds, so a formally empty shell has one too.", "Energies are from the Fermi level, and states are counted down to −17 eV. A shell may have gaps between its marks, so its centre is a mean and needn't be a level. Weight in a distant band can pull a mark far out, and the centre too.", "Densities of states are of both spins, and are converged to about 5%, except beside narrow peaks and in dips. Those at the Fermi level are averaged over about 0.1 eV, so beside a steep edge they take in its tail.", "The rest of the states lies in shells that aren't named, such as most elements' outer s, or in no orbital, as between the atoms. Most metals' empty p shells aren't projected on, so their neighbours' counts and shares take in part of that weight.", "The d shell of Sc is wide enough to take in part of the neighbours' states, so its weight in the filled states and at the Fermi level can be too high."], "values": {"filled_shells": {"Sc 3d": {"electrons_per_atom": 2.1, "centre_eV": -2.32, "lower_mark_eV": -6.3, "upper_mark_eV": -0.4}, "Ga 4s": {"electrons_per_atom": 1.1, "centre_eV": -6.28, "lower_mark_eV": -10.1, "upper_mark_eV": -1.8}, "Ga 4p": {"electrons_per_atom": 2.1, "centre_eV": -3.93, "lower_mark_eV": -8.8, "upper_mark_eV": -0.9}}, "states_at_the_fermi_level_per_eV_per_atom": 0.43, "mean_states_per_eV_per_atom_in_ranges_from_the_fermi_level": {"−1.5 to 0 eV": 0.35, "−0.3 to 0 eV": 0.39, "0 to 0.3 eV": 0.4, "0 to 1.5 eV": 0.43}, "shares_at_the_fermi_level_percent": {"Ga 4p": 47, "Sc 3d": 27, "Ga 4s": 22, "the rest": 5}, "states_at_the_fermi_level_per_eV_per_atom_of_its_element": {"Sc 3d": 0.6, "Ga 4s": 0.13, "Ga 4p": 0.26}}, "structure": {"cell": {"a": 4.084, "c": 16.398}, "sites": [["Sc", "1a", 0, 0, 0], ["Sc", "2g", 0, 0, 0.248], ["Mg", "1b", 0, 0, 0.5], ["Ga", "1c", 0.5, 0.5, 0], ["Ga", "1d", 0.5, 0.5, 0.5], ["Ga", "2h", 0.5, 0.5, 0.2473], ["Ga", "4i", 0, 0.5, 0.1242], ["Ga", "4i", 0, 0.5, 0.3751]], "relaxed_in": "r²SCAN", "starting_structure": "a calculated one from the Alexandria database"}, "ground_state": {"method": "r²SCAN", "program": "our DFT code", "energy_above_hull_meV_per_atom": 34, "magnetic_order": "none"}, "notes_on_the_results": {"notes": ["Within 1.5 eV of the Fermi level the density of states, per eV and atom and averaged over about 0.1 eV, is highest (0.52) at +1.15 eV. Within 1.5 eV of the Fermi level it is lowest (0.24) at −0.55 eV."]}, "run_times": {"this_property": ["Our DFT code, r²SCAN single point with density of states (16 atoms, 243 k-points, 1,024-point k-mesh for the density of states): 48 s on 16 vCPUs (Intel Xeon)."]}}